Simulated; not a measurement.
{"molecule": "HfCl2Br2", "what": "The cross section and rate for the ionisation of dibromodichlorohafnium by electrons, with its polarisability, in the gas", "formula": "Br2Cl2Hf", "about": "Each species is calculated as one molecule in vacuum, in its lowest form found. Molecules are chosen to fill series, and some have never been made.", "series": ["The ions of MCl2Br2, in the gas", "The ions of HfCl2X2, in the gas", "The ions of HfClₙBr2, in the gas", "The ions of HfCl₄₋ₙBrₙ, in the gas", "The ions of HfCl2Brₙ, in the gas"], "method": {"structure": "The lowest form found of the neutral, a singlet, from starts that the learned potential OrbMol-v2 proposed. It was relaxed in ωB97X-D3(BJ), in PySCF.", "cross_section": "The binary-encounter-Bethe (BEB) model of Kim and Rudd (Phys. Rev. A 50, 3954), a formula with no fitted constant, on the binding and kinetic energies of Hartree–Fock orbitals from PySCF 2.15.1. Those are in def2-TZVP. The level with the largest share (94%) of the orbital that ωB97X-D3(BJ)'s ion lacks is moved to ωB97M-V's vertical ionisation energy, as is any that lies above that, and the others keep Hartree–Fock's energies, which are often too deep. The rates depend strongly on those levels, so they're rougher than the peak. It's the total over all the ions that a collision gives, but leaves out excitation followed by autoionisation. Orbitals of like energies are listed together. Atoms beyond Ne have that basis uncontracted, and SBKJC core potentials, after Huo and Kim (Chem. Phys. Lett. 319, 576). Ionisation from those cores is left out.", "on_G₀W₀'s_levels": "The same sum, on ωB97X-D3(BJ)'s orbitals in that basis, with their binding energies from PySCF's G₀W₀ (density-fitted, by analytic continuation), and with no level moved. Each estimates a band of the photoelectron spectrum, without spin–orbit coupling, though beyond about 20 eV a real band often breaks up into satellites. Levels that DFT puts deeper than 40 eV only keep DFT's energies, and are marked so. A level's make-up is Löwdin's, in the free atoms' orbitals.", "dipole_and_polarisability": "ωB97M-V without its VV10 term, in PySCF, with all electrons in x2c-TZVPPall and diffuse functions. The polarisability is the electronic part alone, from the dipole in small static fields."}, "checks_against_measurements": ["On 1 measured peak cross section of a transition metal's compound, BEB on Hartree–Fock's levels is off by 0.30 Å² (2.0%), but that is too few to judge. BEB on G₀W₀'s levels is off by 9.7%.", "The rates, and the cross sections away from the peak, aren't checked.", "On 23 measured first photoelectron bands of transition metals' compounds (mostly closed shells), G₀W₀ is off by a mean of 0.25 eV (2.6%) and at most 0.7 eV, which passes the limit of 5% that was set beforehand. Their deeper levels aren't checked.", "On 16 measured polarisabilities (of hydrides, halides, three metallocenes and OsO4), ωB97M-V is off by a mean of 0.31 Å³ (3.6%), which passes the limit of 6% that was set beforehand, as do its trends. It had no case like this one, so this counts as unchecked."], "vertical_ionisation_energy_eV": {"ωB97M-V": 11.05, "PBE0-D3(BJ)": 10.69, "r²SCAN-D4": 10.5, "B2GP-PLYP-D3(BJ)": 10.94, "CCSD(T)": 11.1}, "Hartree–Fock_orbitals_[binding_eV,kinetic_eV,electrons]": [[11.8, 18.6, 2, "moved to the ionisation energy"], [12.1, 18.9, 4], [12.7, 17.1, 2], [13.3, 21.8, 4], [13.8, 21.5, 6], [14.0, 21.5, 2], [14.6, 26.4, 2], [15.2, 23.1, 2], [28.4, 14.3, 4], [29.8, 15.7, 4], [47.6, 43.1, 6], [84.4, 33.2, 2]], "BEB_cross_section_Å²": {"12 eV": 0.131, "15 eV": 2.02, "20 eV": 6.56, "30 eV": 12.0, "50 eV": 16.0, "70 eV": 16.6, "100 eV": 15.9, "200 eV": 12.2, "500 eV": 7.0, "1000 eV": 4.2}, "its_peak": {"eV": 68, "Å²": 16.6}, "BEB_rate_coefficient_for_Maxwellian_electrons_m³_per_s": {"kT = 2 eV": {"value": 2.7e-16, "with_the_methods'_highest_and_lowest_ionisation_energies": [2.6e-16, 3e-16]}, "kT = 3 eV": {"value": 2.8e-15, "with_the_methods'_highest_and_lowest_ionisation_energies": [2.8e-15, 3e-15]}, "kT = 5 eV": {"value": 2.1e-14, "with_the_methods'_highest_and_lowest_ionisation_energies": [2.1e-14, 2.2e-14]}, "kT = 10 eV": {"value": 1.2e-13, "with_the_methods'_highest_and_lowest_ionisation_energies": [1.2e-13, 1.2e-13]}}, "on_G₀W₀'s_levels": {"G₀W₀_levels_[binding_eV,kinetic_eV,electrons,make-up]": [[11.3, 19.4, 4, "84% Br 4p"], [11.5, 19.6, 2, "73% Br 4p, 25% Cl 3p"], [12.0, 17.6, 2, "82% Br 4p"], [12.4, 21.7, 2, "77% Cl 3p"], [12.4, 21.8, 2, "60% Br 4p, 36% Cl 3p"], [12.8, 22.1, 2, "52% Br 4p, 33% Cl 3p"], [12.9, 21.7, 4, "58% Cl 3p, 22% Br 4p"], [13.1, 21.9, 2, "60% Cl 3p"], [13.5, 26.7, 2, "82% Cl 3p"], [14.1, 22.7, 2, "70% Cl 3p"], [24.0, 14.6, 4, "88% Br 4s"], [25.0, 15.7, 4, "86% Cl 3s"], [43.2, 43.1, 6, "98% Hf 5p", "DFT's"], [75.5, 33.7, 2, "98% Hf 5s", "DFT's"]], "BEB_cross_section_Å²": {"12 eV": 0.233, "15 eV": 3.08, "20 eV": 8.07, "30 eV": 14.1, "50 eV": 18.3, "70 eV": 18.8, "100 eV": 17.8, "200 eV": 13.5, "500 eV": 7.67, "1000 eV": 4.58}, "its_peak": {"eV": 66, "Å²": 18.8}, "BEB_rate_coefficient_for_Maxwellian_electrons_m³_per_s": {"kT = 2 eV": 3.8e-16, "kT = 3 eV": 3.8e-15, "kT = 5 eV": 2.7e-14, "kT = 10 eV": 1.4e-13}, "agreement": "Its first level, at 11.19 eV, is within 1% of ωB97M-V's vertical ionisation energy without its spin–orbit shift. Its peak is 13% above that on Hartree–Fock's levels, and its rate at kT = 3 eV is 34% above theirs."}, "in_ωB97M-V": {"dipole_moment_D": 0.13, "mean_polarisability_Å³": 16.2}, "atoms_in_ωB97X-D3(BJ)_Å": "Hf 0.000 0.000 0.000; Cl 0.440 -2.112 -0.832; Cl -2.267 0.195 0.415; Br 0.682 1.692 -1.647; Br 1.252 0.342 2.087", "run_times": ["ωB97X-D3(BJ) relaxations of a neutral species, with its vibrations, and its single points in four functionals and with spin–orbit coupling, and its ions at that structure, its Hartree–Fock orbitals and its dipole in small fields, in PySCF (5 atoms): 1,282 s on 8 vCPUs (AMD EPYC).", "ωB97X-D3(BJ) single points of a neutral and its cation, with the neutral's Hartree–Fock orbitals and G0W0 levels, in PySCF (5 atoms): 123 s on 8 vCPUs (Intel Xeon)."]}